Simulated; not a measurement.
{"formula": "NaGa3O2F6", "space_group": "P-3m1", "property": "spin–orbit splittings at the band edges", "method": {"name": "r²SCAN with spin–orbit coupling", "program": "dft", "known_error": "In our tests on 11 semiconductors with no atom heavier than tellurium, r²SCAN's split-off energies were typically 5% under the measured ones (in Carrier and Wei, arXiv:cond-mat/0403409), while its gaps are usually too narrow, and its spin splittings have had only one test against measurement (Sakano et al., arXiv:1205.3005)."}, "notes": ["The bands, and so the gap, were made self-consistent with spin–orbit coupling, with no atom moved.", "The crystal has an inversion, which with time reversal keeps every level twofold, so no band's spins are split.", "Coordinates of k are in the reciprocal axes of the conventional cell.", "The remaining notes are on the crystal's structure and ground state.", "The gap of a halide in r²SCAN is typically 25 to 35% too narrow, by our tests."], "values": {"r²SCAN_gap_without_the_coupling_eV": 4.98, "r²SCAN_gap_with_the_coupling_eV": 4.98, "valence_top_at": "near k = (0, 0, 0.25)", "conduction_bottom_at": "Γ", "valence_spin_splitting_meV": 0, "valence_spin_splitting_coefficient_α_eV_Å": 0, "conduction_spin_splitting_meV": 0, "conduction_spin_splitting_coefficient_α_eV_Å": 0}, "structure": {"cell": {"a": 5.802, "c": 5.154}, "sites": [["Na", "1a", 0, 0, 0], ["Ga", "3f", 0.5, 0, 0.5], ["O", "2d", "1/3", "2/3", 0.3307], ["F", "6i", 0.1715, 0.8285, 0.7108]], "relaxed_in": "r²SCAN", "starting_structure": "a calculated one, made by putting other elements into a structure from the Materials Project or the Crystallography Open Database and relaxing it with the learned potential PET-OMat"}, "ground_state": {"method": "r²SCAN", "program": "dft", "energy_above_hull_meV_per_atom": 39, "magnetic_order": "none"}, "notes_on_the_results": {"notes": ["Without the coupling, neither edge is a threefold level that lies clear of the other bands, so no split-off energy is given."]}, "run_times": {"this_property": ["r²SCAN+SOC single point with band energies (12 atoms, 80 k-points, with a search for the band edges over many further k-points): 9 s on 16 vCPUs (Intel Xeon)."]}}